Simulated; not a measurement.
{"material": "Ni on Ga₂AsP(001)", "family": "semiconductors under one contact", "design": {"semiconductor": "Ga2AsP", "face": "(001)", "contact": "Ni"}, "name": "Ni on Ga₂AsP(001)", "semiconductor": "Ga2AsP", "semiconductor_face": "(001)", "contact": "Ni", "contact_structure": "fcc", "contact_space_group": "Fm-3m", "spin": "parallel moments", "terminating_element": null, "segregated_element": null, "method": "Periodic cells of alternating semiconductor and contact, each with two interfaces and its own orientation of the contact, which takes the strain. The learned potential PET-MAD chose each cell's endings and arrangement. Our DFT code then relaxed all but the semiconductor's middle in r²SCAN (PAW, 480 eV). A barrier joins r²SCAN's Fermi level to the bulk's HSE06 band edges through the electrostatic potential in that middle, with spin–orbit coupling in the valence edge. It and the interface energy are means of the cell's two interfaces. The interface energy is against the bulk semiconductor and the strained contact, whose strain energy is the learned potential's, at the chemical potentials given, which are in the middle of any range that is left free, and against the pure element for any added atoms. That with no reservoir has each cell at the potentials that favour it least, of those that the two crystals allow with the difference between the two mixed elements held as given. A relaxation has settled once its forces are under 0.12 eV/Å and the next step promises under 0.03 eV, or once they are under 0.35 eV/Å and two steps have gained under 0.03 eV.", "check_against_measurements": {"summary": "The calculated electron barriers were compared with 84 published values, for cleanly laid metals and a few silicides on 16 semiconductors, and their difference between two semiconductors under one contact was 0.42 eV off (root mean square), or 0.38 eV without two partly finished cases. Diamond, SiC, GaN and ZnO were then set aside, as their barriers had been 0.6 to 1.2 eV off in separate checks of changing the contact, and on the other eleven it was 0.30 eV off, against 0.58 eV for predicting none, with barriers that were 0.16 eV too low on average, and nearly 0.4 eV on ZnS, ZnTe and CdTe. The difference between two contacts on one III–V crystal was worse than predicting none, and so was that between two nitrides or other such compounds on Si or Ge. On Ge, counting a later comparison, six of the seven contacts that were calculated under 0.35 eV measure 0.49 to 0.60. The ordered alloys, InAs, GaSb, AlSb, AlP, BP, BAs, BeTe, CdSe, the polar faces of CdS, compound contacts on any of these but Si and Ge, hole barriers, interface energies and the effect of changing the face are unchecked.", "properties": {"electron barrier": {"bar": "missed, with an error in a change of 0.42 eV, against a bar of 0.40 and 1.50 for predicting no change, once two partly finished cases are counted", "least_change_taken_as_resolved": "0.45 eV"}}, "failed": {"a barrier's change between two contacts on one III–V crystal": "an error in a change of 0.22 eV, against a bar of 0.40 and 0.17 for predicting no change", "a barrier's change between two nitrides or other such compounds on Si or Ge": "an error in a change of 0.36 eV, against a bar of 0.40 and 0.26 for predicting no change"}}, "notes": ["arsenic's chemical potential is against its layers as r²SCAN relaxed them, which lie much further apart than in grey arsenic", "every interface is clean and at 0 K; the search lets the outer 3 to 4 Å of each crystal mix, which for a reactive metal can take up most or all of the contact, as that may be only 11 Å thick", "the search is short and can miss the lowest arrangement, and the barriers have no image lowering or band bending", "the k-mesh is shifted to leave out the zone's centre, so states at a band's very edge aren't sampled; a negative barrier means that the Fermi level lies in the band, and its size is rough", "VASP supplied the band edges' small steps from the k-mesh to the true extrema, and the spin–orbit shift", "the two mixed elements' chemical potentials differ as the energies of formation of GaAs and GaP do, or as nearly as the contact allows", "the learned potential has no spin; in r²SCAN the moments were set parallel and no other order was tried, though the real crystal may be antiferromagnetic or nonmagnetic", "Ga₂AsP is an ordered crystal, which stands for the alloy with equal parts"], "caution": "Some of these results are doubtful; see the notes after them.", "electron_barrier_eV": 1.09, "hole_barrier_eV": 0.72, "hse06_band_gap_eV": 1.81, "interface_energy_J_per_m2": 0.54, "interface_energy_with_no_reservoir_J_per_m2": 0.71, "values_are": "means over the cells", "cells_without_a_result": 0, "barrier_standard_error_eV": 0.07, "barrier_standard_error_is": "from the 0.14 eV by which such a contact's cells usually scatter", "chemical_potentials_against_the_elements_eV": {"Ga": -0.44, "As": -0.44, "P": -0.59, "Ni": 0.0}, "cells": [{"contact_face": "(100)", "contact_strains_percent": [1.1, 1.1], "area_angstrom2": 61.8, "formula": "As16Ga36Ni79P20", "electron_barrier_eV": 1.02, "hole_barrier_eV": 0.78, "interface_energy_J_per_m2": 0.47, "depth_of_the_deepest_atom_whose_bonding_differs_from_the_bulks_angstrom": 5.5, "k_mesh": [4, 4, 1], "largest_force_eV_per_angstrom": 0.074, "relaxation_settled": true, "thickest_mixed_layer_angstrom": 2.4, "contact_atoms": 79, "contact_atoms_over_3.6_angstrom_from_the_semiconductors": 33, "structure_from_the_learned_potential": {"lattice_angstrom": [[7.861, 0.0, 0.0], [0.0, 7.861, 0.0], [-1.537, 1.641, 37.238]], "species": ["Ni", "Ni", "Ni", "Ni", "Ni", "Ni", "Ni", "Ni", "Ni", "Ni", "P", "P", "P", "Ni", "Ni", "Ni", "Ni", "Ni", "P", "Ni", "Ni", "Ni", "Ni", "Ni", "Ni", "Ga", "Ga", "Ga", "Ga", "As", "As", "As", "As", "Ga", "Ga", "Ga", "Ga", "P", "P", "P", "P", "Ga", "Ga", "Ga", "Ga", "As", "As", "As", "As", "Ga", "Ga", "Ga", "Ga", "P", "P", "P", "P", "Ga", "Ga", "Ga", "Ga", "As", "As", "As", "As", "Ga", "Ga", "Ga", "Ga", "P", "P", "P", "P", "Ga", "Ga", "Ga", "Ga", "As", "As", "As", "As", "Ga", "Ga", "Ga", "Ga", "Ni", "P", "P", "Ni", "P", "P", "Ni", "Ni", "Ga", "Ni", "Ni", "Ni", "Ga", "Ga", "Ni", "Ga", "Ni", "Ni", "Ni", "Ni", "Ni", "Ni", "Ni", "Ni", "Ni", "Ni", "Ni", "Ni", "Ni", "Ni", "Ni", "Ni", "Ni", "Ni", "Ni", "Ni", "Ni", "Ni", "Ni", "Ni", "Ni", "Ni", "Ni", "Ni", "Ni", "Ni", "Ni", "Ni", "Ni", "Ni", "Ni", "Ni", "Ni", "Ni", "Ni", "Ni", "Ni", "Ni", "Ni", "Ni", "Ni", "Ni", "Ni", "Ni", "Ni", "Ni"], "cartesian_positions_angstrom": [[6.187, 3.99, -15.508], [1.569, 2.43, -15.422], [3.102, 5.461, -15.433], [3.855, 3.156, -15.441], [4.672, 0.776, -15.381], [5.37, 6.335, -15.389], [0.69, 4.734, -15.335], [2.282, 0.058, -15.302], [7.163, 1.619, -15.1], [7.752, 7.071, -15.066], [5.419, 2.362, -14.08], [1.695, 6.207, -13.971], [6.523, 5.773, -13.717], [4.708, 4.504, -13.614], [3.734, 6.922, -13.559], [3.297, 1.634, -13.504], [2.25, 4.09, -13.44], [7.296, 3.642, -13.445], [1.187, 2.197, -13.369], [5.942, 0.209, -13.253], [1.451, 0.115, -12.764], [0.379, 5.653, -12.317], [7.516, 1.744, -11.994], [5.141, 2.554, -11.964], [5.466, 6.045, -11.835], [3.971, 0.259, -11.528], [3.582, 4.311, -11.485], [7.364, 7.542, -11.198], [7.035, 3.845, -11.06], [3.999, 2.149, -9.873], [3.938, 6.123, -9.843], [-0.012, 5.714, -9.686], [7.796, 1.802, -9.685], [2.005, 1.986, -8.416], [2.018, 5.914, -8.302], [5.819, 5.884, -8.269], [5.839, 1.951, -8.257], [5.88, -0.015, -6.935], [5.88, 3.923, -6.938], [1.982, 7.897, -6.993], [1.986, 3.922, -6.992], [0.0, 0.0, -5.61], [7.861, 3.931, -5.61], [3.93, 7.862, -5.61], [3.93, 3.931, -5.61], [0.0, 1.965, -4.171], [0.0, 5.896, -4.171], [3.93, 1.965, -4.171], [3.93, 5.896, -4.171], [5.896, 1.965, -2.731], [5.896, 5.896, -2.731], [1.965, 1.965, -2.731], [1.965, 5.896, -2.731], [5.896, 0.0, -1.39], [5.896, 3.931, -1.39], [1.965, 7.862, -1.39], [1.965, 3.931, -1.39], [0.0, 0.0, -0.048], [7.861, 3.931, -0.048], [3.93, 7.862, -0.048], [3.93, 3.931, -0.048], [0.0, 1.965, 1.39], [0.0, 5.896, 1.39], [3.93, 1.965, 1.39], [3.93, 5.896, 1.39], [5.896, 1.965, 2.83], [5.896, 5.896, 2.83], [1.965, 1.965, 2.83], [1.965, 5.896, 2.83], [5.896, 0.0, 4.172], [5.896, 3.931, 4.172], [1.965, 7.862, 4.172], [1.965, 3.931, 4.172], [0.0, 0.0, 5.513], [7.861, 3.931, 5.513], [3.93, 7.862, 5.513], [3.93, 3.931, 5.513], [0.02, 1.932, 6.962], [-0.058, 5.902, 7.004], [3.913, 1.993, 6.938], [3.936, 5.883, 6.929], [5.89, 1.958, 8.348], [1.972, 2.005, 8.43], [2.086, 6.079, 8.441], [5.658, 6.023, 8.603], [7.814, 5.233, 9.273], [6.142, 3.838, 9.749], [1.717, 3.982, 9.771], [3.959, 4.222, 9.917], [2.368, 0.121, 9.803], [5.45, 0.156, 9.828], [-0.003, 3.93, 11.347], [3.894, 0.169, 11.37], [7.187, 6.39, 11.594], [1.527, 7.212, 11.617], [6.279, 0.847, 11.666], [2.286, 4.821, 11.693], [0.646, 1.61, 11.694], [3.262, 2.53, 11.722], [5.504, 3.242, 11.709], [4.54, 5.614, 11.739], [6.305, 4.838, 13.316], [5.453, 7.165, 13.316], [2.357, 0.899, 13.319], [1.512, 3.238, 13.336], [0.77, 5.592, 13.374], [7.031, 2.473, 13.378], [3.07, 6.434, 13.388], [4.712, 1.641, 13.397], [7.83, 0.07, 13.427], [3.903, 4.045, 13.471], [7.833, 4.036, 15.076], [5.482, 3.256, 15.081], [3.1, 2.442, 15.074], [0.764, 1.681, 15.066], [7.034, 6.37, 15.079], [4.699, 5.632, 15.076], [2.32, 4.824, 15.096], [6.262, 0.875, 15.077], [3.898, 0.098, 15.081], [1.536, 7.182, 15.096], [6.256, 4.817, 16.777], [3.905, 4.032, 16.766], [1.543, 3.241, 16.774], [7.046, 2.46, 16.759], [5.471, 7.182, 16.781], [3.12, 6.392, 16.79], [0.747, 5.601, 16.787], [4.687, 1.676, 16.763], [2.325, 0.888, 16.776], [7.821, 0.104, 16.763], [4.705, 5.597, 18.478], [2.332, 4.803, 18.458], [7.82, 4.015, 18.47], [5.483, 3.228, 18.467], [3.913, 0.121, 18.475], [1.52, 7.193, 18.452], [7.03, 6.403, 18.471], [3.126, 2.447, 18.465], [0.736, 1.673, 18.464], [6.263, 0.905, 18.47], [3.101, 6.398, 20.087], [0.743, 5.612, 20.107], [6.266, 4.793, 20.167], [3.928, 3.989, 20.139], [2.307, 0.895, 20.137], [7.8, 0.125, 20.194], [5.489, 7.219, 20.163], [1.543, 3.216, 20.136], [7.029, 2.441, 20.229], [4.739, 1.683, 20.221]]}, "structure_relaxed_in_r2scan": {"lattice_angstrom": [[7.861, 0.0, 0.0], [0.0, 7.861, 0.0], [-1.536, 1.623, 37.341]], "species": ["Ni", "Ni", "Ni", "Ni", "Ni", "Ni", "Ni", "Ni", "Ni", "Ni", "P", "P", "P", "Ni", "Ni", "Ni", "Ni", "Ni", "P", "Ni", "Ni", "Ni", "Ni", "Ni", "Ni", "Ga", "Ga", "Ga", "Ga", "As", "As", "As", "As", "Ga", "Ga", "Ga", "Ga", "P", "P", "P", "P", "Ga", "Ga", "Ga", "Ga", "As", "As", "As", "As", "Ga", "Ga", "Ga", "Ga", "P", "P", "P", "P", "Ga", "Ga", "Ga", "Ga", "As", "As", "As", "As", "Ga", "Ga", "Ga", "Ga", "P", "P", "P", "P", "Ga", "Ga", "Ga", "Ga", "As", "As", "As", "As", "Ga", "Ga", "Ga", "Ga", "Ni", "P", "P", "Ni", "P", "P", "Ni", "Ni", "Ga", "Ni", "Ni", "Ni", "Ga", "Ga", "Ni", "Ga", "Ni", "Ni", "Ni", "Ni", "Ni", "Ni", "Ni", "Ni", "Ni", "Ni", "Ni", "Ni", "Ni", "Ni", "Ni", "Ni", "Ni", "Ni", "Ni", "Ni", "Ni", "Ni", "Ni", "Ni", "Ni", "Ni", "Ni", "Ni", "Ni", "Ni", "Ni", "Ni", "Ni", "Ni", "Ni", "Ni", "Ni", "Ni", "Ni", "Ni", "Ni", "Ni", "Ni", "Ni", "Ni", "Ni", "Ni", "Ni", "Ni", "Ni"], "cartesian_positions_angstrom": [[6.19, 4.02, -15.511], [1.561, 2.449, -15.424], [3.097, 5.473, -15.444], [3.858, 3.178, -15.474], [4.664, 0.787, -15.413], [5.361, 6.35, -15.413], [0.705, 4.763, -15.357], [2.292, 0.074, -15.338], [7.149, 1.623, -15.156], [7.75, 7.085, -15.087], [5.442, 2.38, -14.077], [1.699, 6.232, -13.943], [6.526, 5.763, -13.738], [4.7, 4.485, -13.59], [3.746, 6.946, -13.59], [3.318, 1.674, -13.537], [2.255, 4.105, -13.431], [7.307, 3.644, -13.449], [1.2, 2.2, -13.351], [5.926, 0.248, -13.267], [1.521, 0.129, -12.724], [0.365, 5.655, -12.306], [7.545, 1.761, -11.977], [5.153, 2.52, -11.963], [5.473, 6.092, -11.87], [3.937, 0.255, -11.539], [3.597, 4.258, -11.446], [7.374, 7.56, -11.188], [6.996, 3.849, -11.05], [3.975, 2.104, -9.86], [3.939, 6.108, -9.856], [-0.007, 5.714, -9.694], [7.772, 1.815, -9.664], [1.984, 1.979, -8.402], [2.017, 5.912, -8.3], [5.824, 5.87, -8.281], [5.816, 1.934, -8.253], [5.881, -0.027, -6.931], [5.879, 3.914, -6.932], [1.982, 7.893, -6.982], [1.986, 3.921, -6.986], [0.0, 0.0, -5.61], [7.861, 3.931, -5.61], [3.93, 7.862, -5.61], [3.93, 3.931, -5.61], [0.0, 1.965, -4.171], [0.0, 5.896, -4.171], [3.93, 1.965, -4.171], [3.93, 5.896, -4.171], [5.896, 1.965, -2.731], [5.896, 5.896, -2.731], [1.965, 1.965, -2.731], [1.965, 5.896, -2.731], [5.896, 0.0, -1.39], [5.896, 3.931, -1.39], [1.965, 7.862, -1.39], [1.965, 3.931, -1.39], [0.0, 0.0, -0.048], [7.861, 3.931, -0.048], [3.93, 7.862, -0.048], [3.93, 3.931, -0.048], [0.0, 1.965, 1.39], [0.0, 5.896, 1.39], [3.93, 1.965, 1.39], [3.93, 5.896, 1.39], [5.896, 1.965, 2.83], [5.896, 5.896, 2.83], [1.965, 1.965, 2.83], [1.965, 5.896, 2.83], [5.896, 0.0, 4.172], [5.896, 3.931, 4.172], [1.965, 7.862, 4.172], [1.965, 3.931, 4.172], [0.0, 0.0, 5.513], [7.861, 3.931, 5.513], [3.93, 7.862, 5.513], [3.93, 3.931, 5.513], [0.023, 1.943, 6.945], [-0.07, 5.911, 6.98], [3.905, 1.985, 6.933], [3.927, 5.888, 6.913], [5.893, 1.952, 8.325], [1.966, 2.009, 8.434], [2.028, 6.075, 8.378], [5.675, 6.021, 8.566], [7.777, 5.212, 9.282], [6.116, 3.826, 9.742], [1.738, 4.001, 9.754], [3.953, 4.182, 9.951], [2.292, 0.089, 9.786], [5.508, 0.154, 9.818], [0.02, 3.896, 11.31], [3.89, 0.162, 11.291], [7.2, 6.402, 11.541], [1.533, 7.197, 11.647], [6.283, 0.851, 11.684], [2.278, 4.828, 11.704], [0.655, 1.574, 11.64], [3.277, 2.515, 11.681], [5.524, 3.226, 11.716], [4.531, 5.616, 11.711], [6.312, 4.845, 13.317], [5.447, 7.165, 13.333], [2.371, 0.901, 13.34], [1.51, 3.231, 13.342], [0.773, 5.592, 13.386], [7.036, 2.468, 13.382], [3.08, 6.426, 13.412], [4.711, 1.644, 13.413], [7.834, 0.073, 13.448], [3.903, 4.037, 13.462], [7.832, 4.032, 15.085], [5.484, 3.26, 15.083], [3.103, 2.441, 15.087], [0.769, 1.688, 15.074], [7.036, 6.36, 15.086], [4.706, 5.63, 15.084], [2.327, 4.811, 15.098], [6.265, 0.871, 15.086], [3.899, 0.098, 15.1], [1.538, 7.182, 15.101], [6.264, 4.811, 16.801], [3.908, 4.034, 16.79], [1.543, 3.242, 16.798], [7.049, 2.445, 16.782], [5.469, 7.186, 16.809], [3.122, 6.383, 16.807], [0.754, 5.608, 16.806], [4.691, 1.685, 16.79], [2.332, 0.884, 16.802], [7.821, 0.097, 16.785], [4.707, 5.594, 18.531], [2.332, 4.806, 18.512], [7.828, 4.014, 18.516], [5.486, 3.23, 18.524], [3.911, 0.114, 18.529], [1.523, 7.194, 18.506], [7.036, 6.396, 18.532], [3.124, 2.45, 18.523], [0.742, 1.67, 18.517], [6.264, 0.903, 18.529], [3.102, 6.396, 20.168], [0.745, 5.605, 20.181], [6.273, 4.796, 20.232], [3.928, 4.004, 20.21], [2.311, 0.889, 20.202], [7.802, 0.12, 20.263], [5.488, 7.205, 20.225], [1.539, 3.216, 20.207], [7.037, 2.446, 20.29], [4.735, 1.681, 20.287]]}}, {"contact_face": "(111)", "contact_strains_percent": [1.1, -2.7], "area_angstrom2": 77.2, "formula": "As24Ga45Ni102P26", "electron_barrier_eV": 1.14, "hole_barrier_eV": 0.66, "interface_energy_J_per_m2": 0.55, "rough_electron_barriers_at_the_semiconductors_upper_and_lower_faces_from_the_field_in_its_middle_eV": [1.31, 0.97], "k_mesh": [4, 4, 1], "largest_force_eV_per_angstrom": 0.055, "relaxation_settled": true, "thickest_mixed_layer_angstrom": 2.6, "contact_atoms": 102, "contact_atoms_over_3.6_angstrom_from_the_semiconductors": 48, "structure_from_the_learned_potential": {"lattice_angstrom": [[-7.861, 3.931, 0.0], [-3.93, -7.861, 0.0], [1.047, 0.989, 38.965]], "species": ["Ni", "Ni", "Ni", "Ni", "Ni", "Ni", "Ni", "Ni", "Ni", "Ni", "Ni", "Ni", "Ni", "Ni", "Ni", "P", "P", "P", "P", "P", "P", "Ni", "Ni", "Ni", "Ni", "Ni", "Ni", "Ni", "Ni", "Ni", "Ni", "Ni", "Ni", "Ga", "Ga", "Ga", "Ga", "Ga", "As", "As", "As", "As", "As", "Ga", "Ga", "Ga", "Ga", "Ga", "P", "P", "P", "P", "P", "Ga", "Ga", "Ga", "Ga", "Ga", "As", "As", "As", "As", "As", "Ga", "Ga", "Ga", "Ga", "Ga", "P", "P", "P", "P", "P", "Ga", "Ga", "Ga", "Ga", "Ga", "As", "As", "As", "As", "As", "Ga", "Ga", "Ga", "Ga", "Ga", "P", "P", "P", "P", "P", "Ga", "Ga", "Ga", "Ga", "Ga", "As", "As", "As", "As", "As", "Ga", "Ga", "Ga", "Ga", "Ga", "P", "P", "P", "P", "P", "Ga", "Ni", "Ni", "Ga", "Ni", "Ga", "As", "As", "As", "Ga", "Ni", "Ni", "Ni", "Ni", "Ni", "Ni", "Ga", "Ni", "Ni", "Ni", "Ni", "As", "Ni", "Ni", "Ni", "Ni", "Ni", "Ni", "Ni", "Ni", "Ni", "Ni", "Ni", "Ni", "Ni", "Ni", "Ni", "Ni", "Ni", "Ni", "Ni", "Ni", "Ni", "Ni", "Ni", "Ni", "Ni", "Ni", "Ni", "Ni", "Ni", "Ni", "Ni", "Ni", "Ni", "Ni", "Ni", "Ni", "Ni", "Ni", "Ni", "Ni", "Ni", "Ni", "Ni", "Ni", "Ni", "Ni", "Ni", "Ni", "Ni", "Ni", "Ni", "Ni", "Ni", "Ni", "Ni", "Ni", "Ni", "Ni", "Ni", "Ni", "Ni", "Ni"], "cartesian_positions_angstrom": [[-7.928, 2.227, -15.678], [-3.519, -7.188, -15.569], [-5.627, 3.006, -15.593], [-7.174, -4.061, -15.595], [-4.855, -3.268, -15.622], [-2.992, -4.807, -15.524], [-1.939, -0.102, -15.62], [-4.323, -0.901, -15.59], [-6.134, 0.662, -15.572], [-8.528, -0.117, -15.505], [-6.67, -1.69, -15.545], [-5.349, -5.624, -15.554], [-2.501, -2.462, -15.243], [-9.025, -2.499, -15.218], [-3.776, 1.426, -15.142], [-1.12, -1.254, -13.932], [-3.012, -6.069, -13.748], [-5.581, 1.676, -13.694], [-7.761, -1.172, -13.716], [-4.389, -2.276, -13.776], [-6.424, -5.163, -13.711], [-8.426, -4.323, -13.526], [-6.942, 3.49, -13.345], [-3.097, -0.633, -13.45], [-7.614, 1.007, -13.399], [-1.988, -3.983, -13.171], [-6.451, -2.927, -13.285], [-4.419, -4.406, -13.379], [-5.632, -0.508, -13.327], [-1.155, 0.966, -13.286], [-9.144, -2.331, -12.464], [-3.802, 1.468, -12.42], [-1.173, -1.429, -11.828], [-3.49, -3.926, -11.256], [-7.838, -3.95, -11.282], [-8.365, 0.088, -11.264], [-11.489, -3.649, -11.199], [-3.295, -0.388, -11.154], [-3.858, 1.877, -9.908], [-7.91, -1.92, -9.841], [-7.969, 2.022, -9.73], [-3.912, -2.098, -9.651], [-3.859, -5.776, -9.677], [-5.891, -5.881, -8.333], [-5.947, -1.952, -8.33], [-5.865, 1.948, -8.429], [-9.777, -1.976, -8.256], [-1.976, -1.979, -8.181], [-9.81, -3.975, -6.991], [-1.949, -3.961, -6.904], [-5.916, -3.922, -6.978], [-5.902, 0.017, -7.0], [-1.97, 0.034, -6.948], [-7.861, -3.931, -5.61], [-7.861, 0.0, -5.61], [-3.93, -3.931, -5.61], [-3.93, 0.0, -5.61], [0.0, 0.0, -5.61], [-7.861, -1.965, -4.171], [-7.861, 1.965, -4.171], [-3.93, -1.965, -4.171], [-3.93, 1.965, -4.171], [-3.93, -5.896, -4.171], [-9.826, -1.965, -2.731], [-1.965, -1.965, -2.731], [-5.896, -1.965, -2.731], [-5.896, 1.965, -2.731], [-5.896, -5.896, -2.731], [-9.826, -3.931, -1.39], [-1.965, -3.931, -1.39], [-5.896, -3.931, -1.39], [-5.896, 0.0, -1.39], [-1.965, 0.0, -1.39], [-7.861, -3.931, -0.048], [-7.861, 0.0, -0.048], [-3.93, -3.931, -0.048], [-3.93, 0.0, -0.048], [0.0, 0.0, -0.048], [-7.861, -1.965, 1.39], [-7.861, 1.965, 1.39], [-3.93, -1.965, 1.39], [-3.93, 1.965, 1.39], [-3.93, -5.896, 1.39], [-9.826, -1.965, 2.83], [-1.965, -1.965, 2.83], [-5.896, -1.965, 2.83], [-5.896, 1.965, 2.83], [-5.896, -5.896, 2.83], [-9.826, -3.931, 4.172], [-1.965, -3.931, 4.172], [-5.896, -3.931, 4.172], [-5.896, 0.0, 4.172], [-1.965, 0.0, 4.172], [-7.861, -3.931, 5.513], [-7.861, 0.0, 5.513], [-3.93, -3.931, 5.513], [-3.93, 0.0, 5.513], [0.0, 0.0, 5.513], [-7.872, -1.976, 6.978], [-7.888, 1.958, 6.95], [-3.905, -1.961, 6.985], [-3.96, 1.963, 6.92], [-3.869, -5.887, 6.925], [-5.887, -5.841, 8.247], [-5.913, 2.069, 8.359], [-5.884, -2.034, 8.392], [-1.948, -2.115, 8.465], [-9.818, -2.008, 8.489], [-1.758, 0.083, 9.552], [-6.219, 0.023, 9.69], [-5.821, -4.005, 9.788], [-9.866, -3.991, 9.851], [-2.04, -4.037, 9.904], [-3.51, 0.311, 11.01], [-8.013, 0.157, 11.027], [-4.016, -4.342, 11.082], [-7.871, -4.169, 11.116], [-5.58, 1.264, 11.39], [-6.592, -1.715, 11.467], [-7.791, 2.363, 11.564], [-4.777, -6.479, 11.526], [-3.908, -2.156, 11.623], [-9.39, -0.913, 13.09], [-5.738, -4.188, 13.244], [-0.517, -0.158, 13.266], [-7.683, -2.655, 13.267], [-8.136, -5.027, 13.274], [-8.932, 1.381, 13.359], [-7.091, -0.234, 13.379], [-9.937, -3.453, 13.382], [-2.917, -0.96, 13.35], [-6.305, -6.51, 13.216], [-3.762, -5.686, 13.397], [-5.291, -1.824, 13.446], [-4.782, 0.548, 13.543], [-6.574, 2.126, 13.486], [-3.378, -3.366, 13.457], [-7.145, -3.942, 15.302], [-8.487, 0.014, 15.391], [-8.986, -2.336, 15.37], [-5.312, -5.504, 15.326], [-1.9, 0.013, 15.355], [-6.678, -1.591, 15.407], [-11.345, -3.138, 15.4], [-3.727, 1.571, 15.38], [-7.965, 2.381, 15.416], [-4.819, -3.171, 15.405], [-2.44, -2.333, 15.414], [-6.143, 0.774, 15.473], [-2.942, -4.697, 15.437], [-4.284, -0.814, 15.455], [-9.494, -4.712, 15.446], [-6.7, -5.28, 17.367], [-5.131, 1.79, 17.426], [-5.676, -0.57, 17.437], [-6.199, -2.926, 17.386], [-6.969, 3.37, 17.405], [-7.516, 1.018, 17.434], [-8.027, -1.338, 17.419], [-8.52, -3.7, 17.386], [-4.882, -6.849, 17.385], [-1.481, -1.34, 17.404], [-1.993, -3.699, 17.419], [-10.366, -2.137, 17.406], [-3.303, 0.224, 17.405], [-3.841, -2.151, 17.419], [-4.356, -4.506, 17.399], [-8.07, -5.062, 19.383], [-6.531, 2.013, 19.412], [-7.059, -0.344, 19.432], [-7.566, -2.702, 19.421], [-0.501, -0.35, 19.392], [-8.892, 1.225, 19.436], [-9.402, -1.13, 19.418], [-9.91, -3.488, 19.39], [-6.256, -6.637, 19.408], [-2.86, -1.134, 19.403], [-3.38, -3.493, 19.411], [-3.904, -5.849, 19.4], [-4.688, 0.448, 19.422], [-5.228, -1.92, 19.414], [-5.739, -4.282, 19.387], [-9.449, -4.853, 21.348], [-7.936, 2.218, 21.425], [-8.43, -0.147, 21.468], [-8.937, -2.478, 21.437], [-1.877, -0.146, 21.413], [-2.392, -2.478, 21.432], [-2.923, -4.84, 21.402], [-11.303, -3.271, 21.353], [-3.689, 1.46, 21.436], [-4.248, -0.908, 21.383], [-4.768, -3.282, 21.374], [-5.302, -5.625, 21.428], [-6.087, 0.662, 21.416], [-6.618, -1.698, 21.452], [-7.108, -4.078, 21.422]]}, "structure_relaxed_in_r2scan": {"lattice_angstrom": [[-7.861, 3.931, 0.0], [-3.93, -7.861, 0.0], [1.046, 1.007, 39.033]], "species": ["Ni", "Ni", "Ni", "Ni", "Ni", "Ni", "Ni", "Ni", "Ni", "Ni", "Ni", "Ni", "Ni", "Ni", "Ni", "P", "P", "P", "P", "P", "P", "Ni", "Ni", "Ni", "Ni", "Ni", "Ni", "Ni", "Ni", "Ni", "Ni", "Ni", "Ni", "Ga", "Ga", "Ga", "Ga", "Ga", "As", "As", "As", "As", "As", "Ga", "Ga", "Ga", "Ga", "Ga", "P", "P", "P", "P", "P", "Ga", "Ga", "Ga", "Ga", "Ga", "As", "As", "As", "As", "As", "Ga", "Ga", "Ga", "Ga", "Ga", "P", "P", "P", "P", "P", "Ga", "Ga", "Ga", "Ga", "Ga", "As", "As", "As", "As", "As", "Ga", "Ga", "Ga", "Ga", "Ga", "P", "P", "P", "P", "P", "Ga", "Ga", "Ga", "Ga", "Ga", "As", "As", "As", "As", "As", "Ga", "Ga", "Ga", "Ga", "Ga", "P", "P", "P", "P", "P", "Ga", "Ni", "Ni", "Ga", "Ni", "Ga", "As", "As", "As", "Ga", "Ni", "Ni", "Ni", "Ni", "Ni", "Ni", "Ga", "Ni", "Ni", "Ni", "Ni", "As", "Ni", "Ni", "Ni", "Ni", "Ni", "Ni", "Ni", "Ni", "Ni", "Ni", "Ni", "Ni", "Ni", "Ni", "Ni", "Ni", "Ni", "Ni", "Ni", "Ni", "Ni", "Ni", "Ni", "Ni", "Ni", "Ni", "Ni", "Ni", "Ni", "Ni", "Ni", "Ni", "Ni", "Ni", "Ni", "Ni", "Ni", "Ni", "Ni", "Ni", "Ni", "Ni", "Ni", "Ni", "Ni", "Ni", "Ni", "Ni", "Ni", "Ni", "Ni", "Ni", "Ni", "Ni", "Ni", "Ni", "Ni", "Ni", "Ni", "Ni", "Ni", "Ni"], "cartesian_positions_angstrom": [[-7.943, 2.233, -15.693], [-3.533, -7.187, -15.591], [-5.622, 3.013, -15.605], [-7.182, -4.059, -15.602], [-4.852, -3.254, -15.626], [-2.998, -4.81, -15.53], [-1.958, -0.099, -15.628], [-4.324, -0.886, -15.607], [-6.139, 0.686, -15.585], [-8.526, -0.116, -15.526], [-6.665, -1.682, -15.572], [-5.36, -5.609, -15.567], [-2.507, -2.463, -15.267], [-9.024, -2.499, -15.272], [-3.784, 1.444, -15.122], [-1.126, -1.271, -13.922], [-3.024, -6.088, -13.731], [-5.588, 1.661, -13.63], [-7.768, -1.194, -13.706], [-4.373, -2.298, -13.729], [-6.421, -5.176, -13.661], [-8.432, -4.323, -13.514], [-6.942, 3.476, -13.378], [-3.109, -0.631, -13.436], [-7.628, 0.977, -13.401], [-2.001, -3.99, -13.151], [-6.449, -2.942, -13.316], [-4.412, -4.42, -13.368], [-5.639, -0.525, -13.382], [-1.159, 0.956, -13.319], [-9.174, -2.33, -12.448], [-3.802, 1.472, -12.382], [-1.102, -1.41, -11.819], [-3.512, -3.93, -11.229], [-7.871, -3.948, -11.251], [-8.358, 0.111, -11.243], [-11.424, -3.64, -11.214], [-3.191, -0.372, -11.122], [-3.866, 1.885, -9.892], [-7.891, -1.898, -9.833], [-7.961, 2.031, -9.702], [-3.911, -2.084, -9.646], [-3.858, -5.793, -9.666], [-5.897, -5.883, -8.328], [-5.932, -1.95, -8.315], [-5.858, 1.949, -8.413], [-9.768, -1.976, -8.25], [-1.979, -1.982, -8.178], [-9.809, -3.973, -6.98], [-1.952, -3.957, -6.9], [-5.914, -3.923, -6.97], [-5.901, 0.019, -6.988], [-1.974, 0.031, -6.94], [-7.861, -3.931, -5.61], [-7.861, 0.0, -5.61], [-3.93, -3.931, -5.61], [-3.93, 0.0, -5.61], [0.0, 0.0, -5.61], [-7.861, -1.965, -4.171], [-7.861, 1.965, -4.171], [-3.93, -1.965, -4.171], [-3.93, 1.965, -4.171], [-3.93, -5.896, -4.171], [-9.826, -1.965, -2.731], [-1.965, -1.965, -2.731], [-5.896, -1.965, -2.731], [-5.896, 1.965, -2.731], [-5.896, -5.896, -2.731], [-9.826, -3.931, -1.39], [-1.965, -3.931, -1.39], [-5.896, -3.931, -1.39], [-5.896, 0.0, -1.39], [-1.965, 0.0, -1.39], [-7.861, -3.931, -0.048], [-7.861, 0.0, -0.048], [-3.93, -3.931, -0.048], [-3.93, 0.0, -0.048], [0.0, 0.0, -0.048], [-7.861, -1.965, 1.39], [-7.861, 1.965, 1.39], [-3.93, -1.965, 1.39], [-3.93, 1.965, 1.39], [-3.93, -5.896, 1.39], [-9.826, -1.965, 2.83], [-1.965, -1.965, 2.83], [-5.896, -1.965, 2.83], [-5.896, 1.965, 2.83], [-5.896, -5.896, 2.83], [-9.826, -3.931, 4.172], [-1.965, -3.931, 4.172], [-5.896, -3.931, 4.172], [-5.896, 0.0, 4.172], [-1.965, 0.0, 4.172], [-7.861, -3.931, 5.513], [-7.861, 0.0, 5.513], [-3.93, -3.931, 5.513], [-3.93, 0.0, 5.513], [0.0, 0.0, 5.513], [-7.867, -1.978, 6.979], [-7.888, 1.96, 6.934], [-3.903, -1.964, 6.966], [-3.956, 1.959, 6.915], [-3.869, -5.89, 6.921], [-5.882, -5.864, 8.246], [-5.915, 2.057, 8.34], [-5.868, -2.038, 8.389], [-1.948, -2.13, 8.438], [-9.825, -2.006, 8.474], [-1.773, 0.041, 9.525], [-6.192, 0.033, 9.653], [-5.813, -4.028, 9.752], [-9.838, -3.998, 9.831], [-2.025, -4.037, 9.875], [-3.477, 0.283, 11.035], [-7.993, 0.219, 10.973], [-3.992, -4.372, 11.036], [-7.831, -4.122, 11.11], [-5.57, 1.209, 11.391], [-6.624, -1.646, 11.479], [-7.719, 2.444, 11.469], [-4.777, -6.474, 11.521], [-3.986, -2.187, 11.603], [-9.411, -0.886, 12.876], [-5.745, -4.19, 13.278], [-0.516, -0.17, 13.263], [-7.712, -2.649, 13.259], [-8.12, -5.026, 13.263], [-8.933, 1.393, 13.342], [-7.129, -0.242, 13.41], [-9.936, -3.449, 13.39], [-2.945, -0.966, 13.347], [-6.287, -6.512, 13.225], [-3.739, -5.689, 13.389], [-5.314, -1.825, 13.467], [-4.784, 0.565, 13.528], [-6.586, 2.116, 13.454], [-3.388, -3.364, 13.466], [-7.14, -3.95, 15.31], [-8.496, 0.009, 15.4], [-8.978, -2.348, 15.418], [-5.312, -5.517, 15.343], [-1.901, -0.004, 15.361], [-6.684, -1.593, 15.427], [-11.347, -3.138, 15.417], [-3.727, 1.562, 15.399], [-7.961, 2.366, 15.411], [-4.824, -3.179, 15.424], [-2.443, -2.347, 15.406], [-6.145, 0.771, 15.484], [-2.947, -4.705, 15.442], [-4.286, -0.824, 15.471], [-9.497, -4.728, 15.446], [-6.701, -5.284, 17.39], [-5.132, 1.787, 17.444], [-5.674, -0.569, 17.458], [-6.202, -2.928, 17.408], [-6.972, 3.367, 17.417], [-7.513, 1.012, 17.449], [-8.029, -1.341, 17.447], [-8.526, -3.71, 17.409], [-4.885, -6.852, 17.407], [-1.478, -1.346, 17.415], [-1.994, -3.707, 17.431], [-10.37, -2.138, 17.433], [-3.304, 0.218, 17.423], [-3.838, -2.152, 17.438], [-4.356, -4.508, 17.421], [-8.076, -5.048, 19.414], [-6.534, 2.021, 19.441], [-7.061, -0.334, 19.459], [-7.571, -2.69, 19.452], [-0.506, -0.339, 19.419], [-8.896, 1.235, 19.451], [-9.408, -1.12, 19.45], [-9.92, -3.481, 19.427], [-6.26, -6.624, 19.438], [-2.858, -1.121, 19.43], [-3.382, -3.482, 19.44], [-3.91, -5.84, 19.438], [-4.688, 0.458, 19.454], [-5.225, -1.912, 19.448], [-5.741, -4.27, 19.42], [-9.456, -4.831, 21.392], [-7.938, 2.244, 21.458], [-8.44, -0.118, 21.504], [-8.953, -2.455, 21.481], [-1.885, -0.114, 21.449], [-2.4, -2.455, 21.47], [-2.924, -4.816, 21.449], [-11.317, -3.253, 21.4], [-3.7, 1.488, 21.477], [-4.241, -0.889, 21.427], [-4.776, -3.263, 21.426], [-5.305, -5.596, 21.481], [-6.094, 0.68, 21.459], [-6.616, -1.67, 21.492], [-7.117, -4.048, 21.46]]}}, {"contact_face": "(100)", "contact_strains_percent": [-0.9, -0.9], "area_angstrom2": 77.2, "formula": "As25Ga45Ni103P25", "electron_barrier_eV": 0.96, "hole_barrier_eV": 0.85, "interface_energy_J_per_m2": 0.58, "rough_electron_barriers_at_the_semiconductors_upper_and_lower_faces_from_the_field_in_its_middle_eV": [0.88, 1.04], "depth_of_the_deepest_atom_whose_bonding_differs_from_the_bulks_angstrom": 5.6, "k_mesh": [4, 4, 1], "largest_force_eV_per_angstrom": 0.068, "relaxation_settled": true, "thickest_mixed_layer_angstrom": 4.6, "contact_atoms": 103, "contact_atoms_over_3.6_angstrom_from_the_semiconductors": 48, "structure_from_the_learned_potential": {"lattice_angstrom": [[-7.861, 3.931, 0.0], [-3.93, -7.861, 0.0], [4.254, 1.712, 39.372]], "species": ["Ni", "Ni", "Ni", "Ni", "Ni", "Ni", "Ni", "Ni", "Ni", "Ni", "Ni", "Ni", "Ni", "P", "P", "Ni", "Ni", "Ni", "P", "Ni", "P", "P", "Ni", "Ni", "Ni", "Ni", "Ni", "Ni", "Ni", "Ni", "Ni", "Ga", "Ga", "Ga", "Ga", "Ga", "As", "As", "As", "As", "As", "Ga", "Ga", "Ga", "Ga", "Ga", "P", "P", "P", "P", "P", "Ga", "Ga", "Ga", "Ga", "Ga", "As", "As", "As", "As", "As", "Ga", "Ga", "Ga", "Ga", "Ga", "P", "P", "P", "P", "P", "Ga", "Ga", "Ga", "Ga", "Ga", "As", "As", "As", "As", "As", "Ga", "Ga", "Ga", "Ga", "Ga", "P", "P", "P", "P", "P", "Ga", "Ga", "Ga", "Ga", "Ga", "As", "As", "As", "As", "As", "Ga", "Ga", "Ga", "Ga", "Ga", "Ni", "P", "P", "P", "P", "P", "Ni", "Ga", "Ga", "Ga", "Ga", "Ga", "Ni", "As", "Ni", "Ni", "Ni", "As", "As", "Ni", "Ni", "Ni", "Ni", "Ni", "Ni", "As", "As", "Ni", "Ni", "Ni", "Ni", "Ni", "Ni", "Ni", "Ni", "Ni", "Ni", "Ni", "Ni", "Ni", "Ni", "Ni", "Ni", "Ni", "Ni", "Ni", "Ni", "Ni", "Ni", "Ni", "Ni", "Ni", "Ni", "Ni", "Ni", "Ni", "Ni", "Ni", "Ni", "Ni", "Ni", "Ni", "Ni", "Ni", "Ni", "Ni", "Ni", "Ni", "Ni", "Ni", "Ni", "Ni", "Ni", "Ni", "Ni", "Ni", "Ni", "Ni", "Ni", "Ni", "Ni", "Ni", "Ni", "Ni", "Ni", "Ni", "Ni", "Ni", "Ni", "Ni", "Ni", "Ni"], "cartesian_positions_angstrom": [[-1.484, -1.648, -15.452], [-6.28, -2.274, -15.444], [-5.987, -4.696, -15.391], [-6.979, 2.65, -15.472], [-8.65, -2.623, -15.463], [-1.79, 0.788, -15.4], [-8.411, -4.956, -15.39], [-9.031, -0.139, -15.359], [-11.134, -2.877, -15.368], [-6.616, 0.144, -15.38], [-3.536, -4.419, -15.296], [-4.235, 0.49, -15.317], [-3.88, -1.969, -14.825], [-5.733, 1.727, -14.062], [-9.856, -1.772, -13.983], [-0.512, -0.268, -13.599], [-7.281, -3.646, -13.546], [-7.846, 1.247, -13.513], [-5.862, -5.888, -13.532], [-7.716, -1.18, -13.551], [-2.012, -1.817, -13.406], [-5.745, -2.088, -13.399], [-4.824, -3.979, -13.295], [-9.801, -4.009, -13.286], [-2.961, 0.059, -13.304], [-2.228, -3.85, -12.921], [-5.574, -0.032, -12.875], [-3.748, -6.023, -12.776], [-4.06, 2.068, -12.787], [-3.889, -1.963, -12.181], [-9.336, -2.005, -11.782], [-7.813, 0.008, -11.436], [-11.34, -4.054, -11.385], [-8.139, -3.955, -11.311], [-3.705, -4.136, -11.13], [-4.018, 0.174, -11.134], [-7.804, 1.923, -9.852], [-7.911, -1.939, -9.797], [-3.927, -6.062, -9.716], [-7.85, -5.796, -9.674], [-3.898, -1.982, -9.758], [-1.899, -1.951, -8.351], [-5.93, 1.957, -8.293], [-5.893, -1.974, -8.354], [-5.873, -5.896, -8.26], [-9.824, -1.96, -8.268], [-9.828, -3.94, -6.946], [-1.958, -3.907, -6.969], [-5.896, -3.913, -6.966], [-5.904, -0.017, -6.976], [-1.963, -0.018, -6.959], [-7.861, -3.931, -5.61], [-7.861, 0.0, -5.61], [-3.93, -3.931, -5.61], [-3.93, 0.0, -5.61], [0.0, 0.0, -5.61], [-7.861, -1.965, -4.171], [-7.861, 1.965, -4.171], [-3.93, -1.965, -4.171], [-3.93, 1.965, -4.171], [-3.93, -5.896, -4.171], [-9.826, -1.965, -2.731], [-1.965, -1.965, -2.731], [-5.896, -1.965, -2.731], [-5.896, 1.965, -2.731], [-5.896, -5.896, -2.731], [-9.826, -3.931, -1.39], [-1.965, -3.931, -1.39], [-5.896, -3.931, -1.39], [-5.896, 0.0, -1.39], [-1.965, 0.0, -1.39], [-7.861, -3.931, -0.048], [-7.861, 0.0, -0.048], [-3.93, -3.931, -0.048], [-3.93, 0.0, -0.048], [0.0, 0.0, -0.048], [-7.861, -1.965, 1.39], [-7.861, 1.965, 1.39], [-3.93, -1.965, 1.39], [-3.93, 1.965, 1.39], [-3.93, -5.896, 1.39], [-9.826, -1.965, 2.83], [-1.965, -1.965, 2.83], [-5.896, -1.965, 2.83], [-5.896, 1.965, 2.83], [-5.896, -5.896, 2.83], [-9.826, -3.931, 4.172], [-1.965, -3.931, 4.172], [-5.896, -3.931, 4.172], [-5.896, 0.0, 4.172], [-1.965, 0.0, 4.172], [-7.861, -3.931, 5.513], [-7.861, 0.0, 5.513], [-3.93, -3.931, 5.513], [-3.93, 0.0, 5.513], [0.0, 0.0, 5.513], [-7.846, -1.967, 6.962], [-7.897, 1.981, 6.937], [-3.956, -1.962, 6.985], [-3.931, 1.959, 6.944], [-3.871, -5.897, 6.985], [-5.939, 2.04, 8.337], [-5.872, -5.966, 8.356], [-9.747, -1.951, 8.454], [-5.968, -2.151, 8.48], [-1.928, -2.083, 8.422], [-3.963, -0.847, 9.172], [-5.963, 0.067, 9.609], [-9.723, -3.918, 9.753], [-6.024, -4.14, 9.791], [-2.045, 0.032, 9.867], [-2.069, -3.976, 9.905], [-1.541, -1.893, 10.84], [-4.19, 0.312, 11.239], [-7.646, 0.172, 11.269], [-4.179, -4.418, 11.237], [-7.909, -4.32, 11.321], [-11.33, -3.619, 11.396], [-1.85, 0.298, 12.083], [-5.546, -2.09, 12.17], [-1.99, -3.922, 12.156], [-4.208, 1.804, 12.98], [-3.734, -5.851, 13.102], [-2.026, -1.793, 13.265], [-6.452, 1.47, 13.331], [-7.066, -0.89, 13.366], [-4.19, -0.73, 13.417], [-9.195, -3.874, 13.408], [-6.736, -3.624, 13.418], [-4.091, -3.311, 13.432], [-7.711, 3.425, 13.523], [-9.291, -1.574, 13.677], [-6.003, -5.905, 13.696], [-5.538, -2.156, 15.142], [-2.781, -4.339, 15.23], [-5.781, 0.242, 15.198], [-3.368, 0.552, 15.254], [-7.683, -4.929, 15.257], [-10.412, -2.851, 15.281], [-4.884, -7.079, 15.304], [-7.929, -2.526, 15.266], [-6.171, 2.636, 15.303], [-8.236, -0.085, 15.317], [-5.172, -4.559, 15.281], [-3.132, -1.915, 15.294], [-8.621, 2.254, 15.317], [-9.299, -1.465, 17.028], [-3.852, -5.67, 17.023], [-7.185, 1.255, 17.026], [-1.77, -2.988, 17.035], [-4.179, -3.242, 17.016], [-6.577, -3.552, 16.998], [-9.002, -3.874, 17.024], [-7.501, 3.673, 17.049], [-2.067, -0.541, 17.025], [-4.48, -0.84, 16.99], [-6.857, -1.154, 16.991], [-6.278, -5.966, 17.019], [-4.768, 1.568, 17.005], [-2.814, -4.326, 18.764], [-5.228, -4.621, 18.761], [-8.556, 2.32, 18.76], [-3.111, -1.9, 18.768], [-5.53, -2.202, 18.759], [-7.943, -2.512, 18.761], [-10.363, -2.816, 18.762], [-4.923, -7.04, 18.755], [-3.411, 0.516, 18.755], [-5.824, 0.21, 18.758], [-8.242, -0.1, 18.753], [-7.643, -4.926, 18.757], [-6.127, 2.623, 18.761], [-4.166, -3.276, 20.493], [-6.596, -3.571, 20.496], [-2.026, -0.541, 20.508], [-4.461, -0.843, 20.495], [-6.891, -1.136, 20.494], [-9.324, -1.452, 20.497], [-3.867, -5.7, 20.51], [-6.277, -5.993, 20.5], [-4.777, 1.576, 20.5], [-7.189, 1.279, 20.508], [-1.729, -2.97, 20.497], [-9.026, -3.877, 20.511], [-7.492, 3.684, 20.507], [-5.527, -2.204, 22.196], [-7.979, -2.482, 22.192], [-3.4, 0.518, 22.218], [-5.826, 0.223, 22.233], [-8.236, -0.078, 22.25], [-2.816, -4.337, 22.241], [-5.229, -4.639, 22.227], [-7.66, -4.939, 22.219], [-6.166, 2.632, 22.296], [-8.503, 2.337, 22.296], [-3.072, -1.93, 22.189], [-10.41, -2.831, 22.29], [-4.892, -7.06, 22.29]]}, "structure_relaxed_in_r2scan": {"lattice_angstrom": [[-7.861, 3.931, 0.0], [-3.93, -7.861, 0.0], [4.255, 1.709, 39.428]], "species": ["Ni", "Ni", "Ni", "Ni", "Ni", "Ni", "Ni", "Ni", "Ni", "Ni", "Ni", "Ni", "Ni", "P", "P", "Ni", "Ni", "Ni", "P", "Ni", "P", "P", "Ni", "Ni", "Ni", "Ni", "Ni", "Ni", "Ni", "Ni", "Ni", "Ga", "Ga", "Ga", "Ga", "Ga", "As", "As", "As", "As", "As", "Ga", "Ga", "Ga", "Ga", "Ga", "P", "P", "P", "P", "P", "Ga", "Ga", "Ga", "Ga", "Ga", "As", "As", "As", "As", "As", "Ga", "Ga", "Ga", "Ga", "Ga", "P", "P", "P", "P", "P", "Ga", "Ga", "Ga", "Ga", "Ga", "As", "As", "As", "As", "As", "Ga", "Ga", "Ga", "Ga", "Ga", "P", "P", "P", "P", "P", "Ga", "Ga", "Ga", "Ga", "Ga", "As", "As", "As", "As", "As", "Ga", "Ga", "Ga", "Ga", "Ga", "Ni", "P", "P", "P", "P", "P", "Ni", "Ga", "Ga", "Ga", "Ga", "Ga", "Ni", "As", "Ni", "Ni", "Ni", "As", "As", "Ni", "Ni", "Ni", "Ni", "Ni", "Ni", "As", "As", "Ni", "Ni", "Ni", "Ni", "Ni", "Ni", "Ni", "Ni", "Ni", "Ni", "Ni", "Ni", "Ni", "Ni", "Ni", "Ni", "Ni", "Ni", "Ni", "Ni", "Ni", "Ni", "Ni", "Ni", "Ni", "Ni", "Ni", "Ni", "Ni", "Ni", "Ni", "Ni", "Ni", "Ni", "Ni", "Ni", "Ni", "Ni", "Ni", "Ni", "Ni", "Ni", "Ni", "Ni", "Ni", "Ni", "Ni", "Ni", "Ni", "Ni", "Ni", "Ni", "Ni", "Ni", "Ni", "Ni", "Ni", "Ni", "Ni", "Ni", "Ni", "Ni", "Ni", "Ni", "Ni"], "cartesian_positions_angstrom": [[-1.485, -1.635, -15.44], [-6.285, -2.278, -15.435], [-5.999, -4.697, -15.403], [-6.97, 2.652, -15.464], [-8.656, -2.622, -15.465], [-1.785, 0.788, -15.416], [-8.414, -4.962, -15.382], [-9.03, -0.129, -15.39], [-11.14, -2.869, -15.363], [-6.615, 0.151, -15.396], [-3.54, -4.396, -15.326], [-4.237, 0.483, -15.339], [-3.884, -1.962, -14.876], [-5.753, 1.756, -13.997], [-9.843, -1.793, -13.951], [-0.52, -0.253, -13.568], [-7.275, -3.655, -13.53], [-7.864, 1.237, -13.542], [-5.85, -5.902, -13.508], [-7.72, -1.173, -13.575], [-2.013, -1.813, -13.369], [-5.751, -2.096, -13.365], [-4.822, -3.982, -13.309], [-9.806, -4.0, -13.27], [-2.976, 0.052, -13.324], [-2.24, -3.856, -12.936], [-5.583, -0.035, -12.877], [-3.739, -6.005, -12.734], [-4.053, 2.059, -12.758], [-3.892, -1.963, -12.179], [-9.304, -1.99, -11.778], [-7.804, 0.004, -11.441], [-11.33, -4.026, -11.349], [-8.146, -3.961, -11.288], [-3.699, -4.116, -11.106], [-4.033, 0.156, -11.116], [-7.802, 1.924, -9.856], [-7.899, -1.938, -9.78], [-3.931, -6.048, -9.699], [-7.85, -5.805, -9.66], [-3.887, -1.98, -9.733], [-1.889, -1.953, -8.344], [-5.932, 1.947, -8.285], [-5.884, -1.982, -8.346], [-5.874, -5.895, -8.247], [-9.813, -1.958, -8.264], [-9.829, -3.942, -6.943], [-1.957, -3.907, -6.955], [-5.896, -3.916, -6.951], [-5.903, -0.024, -6.965], [-1.962, -0.015, -6.95], [-7.861, -3.931, -5.61], [-7.861, 0.0, -5.61], [-3.93, -3.931, -5.61], [-3.93, 0.0, -5.61], [0.0, 0.0, -5.61], [-7.861, -1.965, -4.171], [-7.861, 1.965, -4.171], [-3.93, -1.965, -4.171], [-3.93, 1.965, -4.171], [-3.93, -5.896, -4.171], [-9.826, -1.965, -2.731], [-1.965, -1.965, -2.731], [-5.896, -1.965, -2.731], [-5.896, 1.965, -2.731], [-5.896, -5.896, -2.731], [-9.826, -3.931, -1.39], [-1.965, -3.931, -1.39], [-5.896, -3.931, -1.39], [-5.896, 0.0, -1.39], [-1.965, 0.0, -1.39], [-7.861, -3.931, -0.048], [-7.861, 0.0, -0.048], [-3.93, -3.931, -0.048], [-3.93, 0.0, -0.048], [0.0, 0.0, -0.048], [-7.861, -1.965, 1.39], [-7.861, 1.965, 1.39], [-3.93, -1.965, 1.39], [-3.93, 1.965, 1.39], [-3.93, -5.896, 1.39], [-9.826, -1.965, 2.83], [-1.965, -1.965, 2.83], [-5.896, -1.965, 2.83], [-5.896, 1.965, 2.83], [-5.896, -5.896, 2.83], [-9.826, -3.931, 4.172], [-1.965, -3.931, 4.172], [-5.896, -3.931, 4.172], [-5.896, 0.0, 4.172], [-1.965, 0.0, 4.172], [-7.861, -3.931, 5.513], [-7.861, 0.0, 5.513], [-3.93, -3.931, 5.513], [-3.93, 0.0, 5.513], [0.0, 0.0, 5.513], [-7.829, -1.967, 6.954], [-7.905, 1.982, 6.931], [-3.968, -1.967, 6.955], [-3.936, 1.958, 6.939], [-3.867, -5.894, 6.978], [-5.941, 2.032, 8.34], [-5.872, -5.981, 8.349], [-9.734, -1.932, 8.449], [-5.946, -2.13, 8.483], [-1.973, -2.066, 8.392], [-3.964, -0.73, 9.082], [-5.996, 0.056, 9.604], [-9.726, -3.909, 9.747], [-6.026, -4.138, 9.79], [-2.028, 0.014, 9.848], [-2.104, -3.94, 9.866], [-1.445, -1.909, 10.786], [-4.182, 0.309, 11.21], [-7.643, 0.198, 11.276], [-4.171, -4.388, 11.207], [-7.92, -4.324, 11.314], [-11.369, -3.633, 11.346], [-1.866, 0.25, 12.069], [-5.54, -2.088, 12.141], [-1.997, -3.914, 12.108], [-4.204, 1.801, 12.983], [-3.717, -5.862, 13.047], [-2.028, -1.805, 13.238], [-6.449, 1.464, 13.302], [-7.065, -0.908, 13.362], [-4.173, -0.738, 13.412], [-9.19, -3.872, 13.411], [-6.718, -3.644, 13.415], [-4.073, -3.294, 13.429], [-7.704, 3.412, 13.49], [-9.284, -1.572, 13.633], [-5.982, -5.902, 13.647], [-5.535, -2.17, 15.158], [-2.792, -4.347, 15.241], [-5.792, 0.241, 15.201], [-3.381, 0.556, 15.265], [-7.688, -4.928, 15.265], [-10.415, -2.844, 15.275], [-4.888, -7.08, 15.292], [-7.93, -2.532, 15.275], [-6.166, 2.642, 15.301], [-8.245, -0.094, 15.32], [-5.176, -4.583, 15.283], [-3.124, -1.916, 15.304], [-8.606, 2.255, 15.306], [-9.3, -1.462, 17.031], [-3.856, -5.682, 17.025], [-7.191, 1.251, 17.032], [-1.765, -2.983, 17.033], [-4.174, -3.251, 17.014], [-6.572, -3.559, 16.998], [-9.007, -3.874, 17.026], [-7.5, 3.674, 17.041], [-2.06, -0.54, 17.02], [-4.48, -0.837, 16.988], [-6.864, -1.156, 16.989], [-6.286, -5.972, 17.02], [-4.782, 1.568, 17.012], [-2.817, -4.328, 18.774], [-5.226, -4.622, 18.776], [-8.554, 2.32, 18.775], [-3.108, -1.899, 18.773], [-5.525, -2.206, 18.757], [-7.94, -2.513, 18.763], [-10.365, -2.817, 18.776], [-4.925, -7.043, 18.767], [-3.414, 0.514, 18.764], [-5.83, 0.203, 18.769], [-8.251, -0.1, 18.774], [-7.644, -4.927, 18.764], [-6.129, 2.623, 18.771], [-4.168, -3.271, 20.523], [-6.589, -3.57, 20.523], [-2.033, -0.541, 20.537], [-4.467, -0.842, 20.521], [-6.888, -1.147, 20.522], [-9.321, -1.452, 20.529], [-3.868, -5.701, 20.536], [-6.281, -5.992, 20.527], [-4.775, 1.574, 20.53], [-7.19, 1.274, 20.533], [-1.738, -2.967, 20.528], [-9.019, -3.873, 20.538], [-7.491, 3.68, 20.541], [-5.526, -2.207, 22.246], [-7.966, -2.487, 22.237], [-3.398, 0.514, 22.26], [-5.831, 0.22, 22.273], [-8.236, -0.086, 22.286], [-2.82, -4.333, 22.282], [-5.229, -4.642, 22.27], [-7.659, -4.929, 22.263], [-6.159, 2.632, 22.328], [-8.511, 2.337, 22.332], [-3.084, -1.928, 22.233], [-10.404, -2.833, 22.326], [-4.898, -7.058, 22.326]]}}, {"contact_face": "(100)", "contact_strains_percent": [-0.9, -0.9], "area_angstrom2": 77.2, "formula": "As25Ga46Ni98P26", "electron_barrier_eV": 1.24, "hole_barrier_eV": 0.57, "interface_energy_J_per_m2": 0.55, "rough_electron_barriers_at_the_semiconductors_upper_and_lower_faces_from_the_field_in_its_middle_eV": [1.36, 1.12], "k_mesh": [4, 4, 1], "largest_force_eV_per_angstrom": 0.098, "relaxation_settled": true, "thickest_mixed_layer_angstrom": 1.9, "contact_atoms": 98, "contact_atoms_over_3.6_angstrom_from_the_semiconductors": 47, "structure_from_the_learned_potential": {"lattice_angstrom": [[-7.861, 3.931, 0.0], [-3.93, -7.861, 0.0], [-3.742, 1.631, 39.287]], "species": ["Ni", "Ni", "Ni", "Ni", "Ni", "Ni", "Ni", "Ni", "Ni", "Ni", "Ni", "Ni", "Ni", "P", "P", "P", "P", "Ga", "Ni", "Ni", "Ni", "Ni", "P", "Ni", "Ni", "Ni", "Ni", "Ni", "Ni", "Ga", "Ga", "Ga", "Ga", "Ga", "As", "As", "As", "As", "As", "Ga", "Ga", "Ga", "Ga", "Ga", "P", "P", "P", "P", "P", "Ga", "Ga", "Ga", "Ga", "Ga", "As", "As", "As", "As", "As", "Ga", "Ga", "Ga", "Ga", "Ga", "P", "P", "P", "P", "P", "Ga", "Ga", "Ga", "Ga", "Ga", "As", "As", "As", "As", "As", "Ga", "Ga", "Ga", "Ga", "Ga", "P", "P", "P", "P", "P", "Ga", "Ga", "Ga", "Ga", "Ga", "As", "As", "As", "As", "As", "Ga", "Ga", "Ga", "Ga", "Ga", "P", "P", "P", "P", "P", "Ga", "Ga", "Ga", "Ga", "Ga", "As", "As", "Ni", "Ni", "Ni", "Ni", "Ni", "As", "Ni", "Ni", "Ni", "Ni", "P", "Ni", "As", "As", "Ni", "Ni", "Ni", "Ni", "Ni", "Ni", "Ni", "Ni", "Ni", "Ni", "Ni", "Ni", "Ni", "Ni", "Ni", "Ni", "Ni", "Ni", "Ni", "Ni", "Ni", "Ni", "Ni", "Ni", "Ni", "Ni", "Ni", "Ni", "Ni", "Ni", "Ni", "Ni", "Ni", "Ni", "Ni", "Ni", "Ni", "Ni", "Ni", "Ni", "Ni", "Ni", "Ni", "Ni", "Ni", "Ni", "Ni", "Ni", "Ni", "Ni", "Ni", "Ni", "Ni", "Ni", "Ni", "Ni", "Ni", "Ni", "Ni", "Ni", "Ni", "Ni", "Ni", "Ni", "Ni"], "cartesian_positions_angstrom": [[-5.781, -1.838, -15.356], [-10.085, -4.178, -15.355], [-9.269, -0.893, -15.346], [-2.654, -2.767, -15.309], [-5.024, 1.519, -15.286], [-1.632, 0.599, -15.255], [-3.474, -6.047, -15.264], [-3.75, -0.642, -15.256], [-4.727, -3.964, -15.225], [-6.842, -5.08, -15.167], [-7.081, 0.218, -15.068], [-8.452, 2.353, -14.964], [-7.918, -2.894, -15.053], [-3.427, 1.033, -13.996], [-6.58, 2.104, -13.883], [-9.654, -2.412, -13.728], [-6.579, -1.571, -13.44], [-5.082, -5.792, -13.402], [-3.088, -4.456, -13.399], [-11.379, -3.72, -13.357], [-8.744, -4.469, -13.312], [-4.237, -2.109, -13.289], [-2.007, -2.586, -13.278], [-8.5, -0.548, -13.101], [-6.202, -3.691, -13.085], [-5.497, 0.327, -12.97], [-2.169, -0.418, -12.897], [-8.023, 1.881, -12.264], [-7.17, -6.058, -12.053], [-4.417, -3.864, -11.409], [-4.029, -0.246, -11.171], [-7.638, -3.849, -11.234], [-0.54, 0.149, -11.194], [-7.128, -0.054, -11.152], [-4.018, -5.787, -9.81], [-7.874, 2.003, -9.807], [-7.807, -1.939, -9.762], [-3.872, 1.948, -9.719], [-3.971, -2.107, -9.687], [-9.862, -1.939, -8.39], [-5.894, 2.012, -8.359], [-1.961, -2.024, -8.315], [-5.882, -5.896, -8.249], [-5.904, -1.984, -8.23], [-9.826, -3.9, -6.996], [-1.964, -3.959, -6.962], [-5.9, -3.943, -6.909], [-5.901, 0.033, -6.974], [-1.959, -0.035, -6.966], [-7.861, -3.931, -5.61], [-7.861, 0.0, -5.61], [-3.93, -3.931, -5.61], [-3.93, 0.0, -5.61], [0.0, 0.0, -5.61], [-7.861, -1.965, -4.171], [-7.861, 1.965, -4.171], [-3.93, -1.965, -4.171], [-3.93, 1.965, -4.171], [-3.93, -5.896, -4.171], [-9.826, -1.965, -2.731], [-1.965, -1.965, -2.731], [-5.896, -1.965, -2.731], [-5.896, 1.965, -2.731], [-5.896, -5.896, -2.731], [-9.826, -3.931, -1.39], [-1.965, -3.931, -1.39], [-5.896, -3.931, -1.39], [-5.896, 0.0, -1.39], [-1.965, 0.0, -1.39], [-7.861, -3.931, -0.048], [-7.861, 0.0, -0.048], [-3.93, -3.931, -0.048], [-3.93, 0.0, -0.048], [0.0, 0.0, -0.048], [-7.861, -1.965, 1.39], [-7.861, 1.965, 1.39], [-3.93, -1.965, 1.39], [-3.93, 1.965, 1.39], [-3.93, -5.896, 1.39], [-9.826, -1.965, 2.83], [-1.965, -1.965, 2.83], [-5.896, -1.965, 2.83], [-5.896, 1.965, 2.83], [-5.896, -5.896, 2.83], [-9.826, -3.931, 4.172], [-1.965, -3.931, 4.172], [-5.896, -3.931, 4.172], [-5.896, 0.0, 4.172], [-1.965, 0.0, 4.172], [-7.861, -3.931, 5.513], [-7.861, 0.0, 5.513], [-3.93, -3.931, 5.513], [-3.93, 0.0, 5.513], [0.0, 0.0, 5.513], [-7.848, -1.97, 6.922], [-7.808, 1.965, 6.958], [-3.887, -1.967, 6.936], [-3.982, 1.968, 6.957], [-3.98, -5.896, 6.966], [-5.864, -2.001, 8.336], [-9.826, -1.946, 8.332], [-1.899, -1.955, 8.37], [-5.988, -5.89, 8.411], [-5.891, 1.984, 8.495], [-1.962, -3.93, 9.698], [-2.036, -0.025, 9.723], [-5.967, -0.112, 9.742], [-5.876, -3.907, 9.742], [-9.819, -3.812, 9.776], [-4.069, -7.296, 11.036], [-4.022, -0.564, 11.048], [-3.874, -4.044, 11.102], [-7.802, -3.422, 11.13], [-7.978, -0.325, 11.16], [-7.051, 2.081, 11.744], [-3.79, 1.864, 12.034], [-4.202, -2.336, 12.826], [-3.669, -5.769, 12.872], [-8.183, -1.857, 12.974], [-8.079, 3.512, 13.236], [-2.047, -3.94, 13.326], [-2.151, -1.572, 13.399], [-4.087, 0.069, 13.458], [-7.276, -4.258, 13.466], [-7.629, 0.77, 13.464], [-5.556, 2.241, 13.474], [-5.067, -4.228, 13.482], [-5.933, -6.406, 13.492], [-9.883, -3.307, 13.532], [-6.141, -1.084, 13.662], [-3.582, -3.684, 15.13], [-10.086, -1.768, 15.208], [-6.746, -2.722, 15.273], [-3.77, 1.766, 15.277], [-4.293, -6.937, 15.283], [-2.452, -0.294, 15.292], [-5.872, 0.58, 15.299], [-8.006, -0.673, 15.317], [-4.575, -1.523, 15.316], [-1.34, -2.513, 15.31], [-7.09, 2.672, 15.341], [-8.842, -3.972, 15.395], [-5.639, -4.892, 15.413], [-5.095, -3.193, 17.049], [-7.228, -4.42, 17.098], [-6.004, -6.548, 17.074], [-4.178, 0.126, 17.044], [-6.305, -1.088, 17.058], [-8.431, -2.285, 17.063], [-10.549, -3.492, 17.044], [-5.409, 2.22, 17.064], [-7.531, 1.011, 17.056], [-9.668, -0.186, 17.04], [-3.883, -5.308, 17.035], [-0.863, -0.785, 17.045], [-2.974, -2.009, 17.035], [-6.76, -2.751, 18.799], [-8.891, -3.965, 18.798], [-3.738, 1.772, 18.804], [-5.855, 0.572, 18.798], [-7.976, -0.632, 18.794], [-10.096, -1.842, 18.789], [-4.344, -6.986, 18.796], [-7.071, 2.688, 18.793], [-1.322, -2.446, 18.799], [-3.439, -3.652, 18.79], [-5.545, -4.869, 18.803], [-2.527, -0.343, 18.802], [-4.636, -1.538, 18.783], [-8.44, -2.308, 20.517], [-10.547, -3.514, 20.535], [-5.402, 2.232, 20.545], [-7.512, 1.031, 20.539], [-9.642, -0.177, 20.53], [-3.88, -5.32, 20.53], [-6.006, -6.543, 20.549], [-0.873, -0.784, 20.556], [-2.988, -1.992, 20.549], [-5.09, -3.192, 20.536], [-7.222, -4.427, 20.531], [-4.195, 0.118, 20.541], [-6.294, -1.093, 20.526], [-10.096, -1.855, 22.286], [-4.322, -6.961, 22.272], [-7.054, 2.693, 22.279], [-1.323, -2.448, 22.268], [-3.426, -3.655, 22.293], [-5.529, -4.858, 22.232], [-3.751, 1.77, 22.287], [-2.579, -0.348, 22.305], [-4.634, -1.532, 22.32], [-6.796, -2.766, 22.238], [-8.896, -3.956, 22.29], [-5.834, 0.55, 22.292], [-7.961, -0.656, 22.217]]}, "structure_relaxed_in_r2scan": {"lattice_angstrom": [[-7.861, 3.931, 0.0], [-3.93, -7.861, 0.0], [-3.721, 1.653, 39.348]], "species": ["Ni", "Ni", "Ni", "Ni", "Ni", "Ni", "Ni", "Ni", "Ni", "Ni", "Ni", "Ni", "Ni", "P", "P", "P", "P", "Ga", "Ni", "Ni", "Ni", "Ni", "P", "Ni", "Ni", "Ni", "Ni", "Ni", "Ni", "Ga", "Ga", "Ga", "Ga", "Ga", "As", "As", "As", "As", "As", "Ga", "Ga", "Ga", "Ga", "Ga", "P", "P", "P", "P", "P", "Ga", "Ga", "Ga", "Ga", "Ga", "As", "As", "As", "As", "As", "Ga", "Ga", "Ga", "Ga", "Ga", "P", "P", "P", "P", "P", "Ga", "Ga", "Ga", "Ga", "Ga", "As", "As", "As", "As", "As", "Ga", "Ga", "Ga", "Ga", "Ga", "P", "P", "P", "P", "P", "Ga", "Ga", "Ga", "Ga", "Ga", "As", "As", "As", "As", "As", "Ga", "Ga", "Ga", "Ga", "Ga", "P", "P", "P", "P", "P", "Ga", "Ga", "Ga", "Ga", "Ga", "As", "As", "Ni", "Ni", "Ni", "Ni", "Ni", "As", "Ni", "Ni", "Ni", "Ni", "P", "Ni", "As", "As", "Ni", "Ni", "Ni", "Ni", "Ni", "Ni", "Ni", "Ni", "Ni", "Ni", "Ni", "Ni", "Ni", "Ni", "Ni", "Ni", "Ni", "Ni", "Ni", "Ni", "Ni", "Ni", "Ni", "Ni", "Ni", "Ni", "Ni", "Ni", "Ni", "Ni", "Ni", "Ni", "Ni", "Ni", "Ni", "Ni", "Ni", "Ni", "Ni", "Ni", "Ni", "Ni", "Ni", "Ni", "Ni", "Ni", "Ni", "Ni", "Ni", "Ni", "Ni", "Ni", "Ni", "Ni", "Ni", "Ni", "Ni", "Ni", "Ni", "Ni", "Ni", "Ni", "Ni", "Ni", "Ni"], "cartesian_positions_angstrom": [[-5.831, -1.883, -15.301], [-10.115, -4.199, -15.38], [-9.277, -0.923, -15.346], [-2.638, -2.768, -15.286], [-5.042, 1.502, -15.282], [-1.653, 0.585, -15.261], [-3.491, -6.059, -15.287], [-3.782, -0.667, -15.277], [-4.72, -3.974, -15.252], [-6.849, -5.094, -15.169], [-7.103, 0.202, -15.053], [-8.416, 2.372, -15.058], [-7.978, -2.969, -15.17], [-3.442, 1.008, -13.981], [-6.607, 2.111, -13.869], [-9.646, -2.406, -13.691], [-6.572, -1.497, -13.363], [-5.105, -5.79, -13.378], [-3.106, -4.46, -13.393], [-11.395, -3.709, -13.37], [-8.754, -4.466, -13.332], [-4.222, -2.11, -13.294], [-2.003, -2.585, -13.236], [-8.531, -0.53, -13.07], [-6.206, -3.639, -13.112], [-5.493, 0.38, -12.937], [-2.145, -0.403, -12.881], [-8.022, 1.896, -12.24], [-7.192, -6.022, -12.059], [-4.402, -3.86, -11.406], [-4.006, -0.21, -11.143], [-7.678, -3.826, -11.254], [-0.476, 0.137, -11.171], [-7.14, -0.022, -11.114], [-3.994, -5.781, -9.805], [-7.86, 2.017, -9.755], [-7.821, -1.933, -9.75], [-3.869, 1.97, -9.711], [-3.966, -2.099, -9.693], [-9.862, -1.934, -8.359], [-5.883, 2.02, -8.337], [-1.962, -2.019, -8.305], [-5.869, -5.896, -8.252], [-5.903, -1.988, -8.228], [-9.821, -3.894, -6.981], [-1.965, -3.952, -6.953], [-5.896, -3.943, -6.908], [-5.896, 0.033, -6.971], [-1.959, -0.031, -6.962], [-7.861, -3.931, -5.61], [-7.861, 0.0, -5.61], [-3.93, -3.931, -5.61], [-3.93, 0.0, -5.61], [0.0, 0.0, -5.61], [-7.861, -1.965, -4.171], [-7.861, 1.965, -4.171], [-3.93, -1.965, -4.171], [-3.93, 1.965, -4.171], [-3.93, -5.896, -4.171], [-9.826, -1.965, -2.731], [-1.965, -1.965, -2.731], [-5.896, -1.965, -2.731], [-5.896, 1.965, -2.731], [-5.896, -5.896, -2.731], [-9.826, -3.931, -1.39], [-1.965, -3.931, -1.39], [-5.896, -3.931, -1.39], [-5.896, 0.0, -1.39], [-1.965, 0.0, -1.39], [-7.861, -3.931, -0.048], [-7.861, 0.0, -0.048], [-3.93, -3.931, -0.048], [-3.93, 0.0, -0.048], [0.0, 0.0, -0.048], [-7.861, -1.965, 1.39], [-7.861, 1.965, 1.39], [-3.93, -1.965, 1.39], [-3.93, 1.965, 1.39], [-3.93, -5.896, 1.39], [-9.826, -1.965, 2.83], [-1.965, -1.965, 2.83], [-5.896, -1.965, 2.83], [-5.896, 1.965, 2.83], [-5.896, -5.896, 2.83], [-9.826, -3.931, 4.172], [-1.965, -3.931, 4.172], [-5.896, -3.931, 4.172], [-5.896, 0.0, 4.172], [-1.965, 0.0, 4.172], [-7.861, -3.931, 5.513], [-7.861, 0.0, 5.513], [-3.93, -3.931, 5.513], [-3.93, 0.0, 5.513], [0.0, 0.0, 5.513], [-7.848, -1.967, 6.913], [-7.811, 1.965, 6.954], [-3.883, -1.965, 6.931], [-3.989, 1.97, 6.948], [-3.984, -5.894, 6.959], [-5.862, -2.005, 8.319], [-9.828, -1.935, 8.315], [-1.903, -1.952, 8.363], [-5.997, -5.885, 8.396], [-5.895, 1.99, 8.488], [-1.96, -3.928, 9.684], [-2.039, -0.015, 9.709], [-5.97, -0.113, 9.722], [-5.886, -3.906, 9.726], [-9.816, -3.796, 9.747], [-4.055, -7.316, 11.01], [-4.021, -0.565, 11.019], [-3.887, -4.065, 11.066], [-7.811, -3.412, 11.108], [-7.97, -0.344, 11.139], [-7.101, 2.073, 11.735], [-3.795, 1.87, 12.017], [-4.213, -2.336, 12.766], [-3.664, -5.798, 12.845], [-8.188, -1.863, 12.974], [-8.12, 3.503, 13.238], [-2.032, -3.964, 13.381], [-2.186, -1.569, 13.379], [-4.113, 0.073, 13.455], [-7.258, -4.259, 13.455], [-7.587, 0.707, 13.449], [-5.578, 2.248, 13.44], [-5.04, -4.236, 13.429], [-5.939, -6.408, 13.49], [-9.886, -3.327, 13.525], [-6.126, -1.134, 13.638], [-3.56, -3.67, 15.145], [-10.089, -1.777, 15.225], [-6.762, -2.728, 15.302], [-3.766, 1.773, 15.281], [-4.297, -6.942, 15.29], [-2.456, -0.294, 15.292], [-5.871, 0.588, 15.301], [-8.007, -0.671, 15.336], [-4.581, -1.52, 15.327], [-1.316, -2.503, 15.305], [-7.068, 2.683, 15.345], [-8.832, -3.97, 15.393], [-5.611, -4.885, 15.392], [-5.088, -3.196, 17.052], [-7.214, -4.426, 17.094], [-6.001, -6.545, 17.079], [-4.176, 0.13, 17.046], [-6.303, -1.085, 17.063], [-8.433, -2.298, 17.077], [-10.548, -3.494, 17.054], [-5.4, 2.229, 17.071], [-7.522, 1.019, 17.06], [-9.66, -0.182, 17.046], [-3.885, -5.308, 17.043], [-0.862, -0.784, 17.046], [-2.968, -2.001, 17.046], [-6.764, -2.75, 18.816], [-8.883, -3.968, 18.819], [-3.732, 1.778, 18.819], [-5.85, 0.574, 18.811], [-7.972, -0.632, 18.8], [-10.094, -1.839, 18.799], [-4.342, -6.986, 18.812], [-7.069, 2.689, 18.814], [-1.311, -2.444, 18.817], [-3.429, -3.646, 18.802], [-5.541, -4.864, 18.82], [-2.529, -0.342, 18.822], [-4.636, -1.541, 18.797], [-8.434, -2.3, 20.554], [-10.542, -3.508, 20.567], [-5.399, 2.237, 20.575], [-7.512, 1.024, 20.575], [-9.634, -0.175, 20.56], [-3.877, -5.315, 20.566], [-6.002, -6.542, 20.576], [-0.867, -0.788, 20.592], [-2.987, -1.99, 20.586], [-5.085, -3.19, 20.563], [-7.213, -4.42, 20.571], [-4.2, 0.124, 20.573], [-6.297, -1.094, 20.556], [-10.081, -1.845, 22.324], [-4.319, -6.969, 22.303], [-7.054, 2.698, 22.323], [-1.323, -2.463, 22.326], [-3.42, -3.643, 22.336], [-5.533, -4.854, 22.268], [-3.757, 1.777, 22.321], [-2.566, -0.352, 22.333], [-4.634, -1.534, 22.361], [-6.782, -2.753, 22.293], [-8.894, -3.948, 22.328], [-5.839, 0.558, 22.325], [-7.962, -0.65, 22.281]]}}], "notes_on_the_results": {"notes": ["in cells 2, 3 and 4 the two interfaces together are rich in the semiconductor's anions, as the search could choose among a face's endings and add atoms; a real contact with fewer to draw on could have another barrier", "in all of its cells the two crystals have mixed, so the interface isn't abrupt: the barrier there is that of the mixed layer found, and not of the contact's own crystal and face, and the interface energy includes the heat of that reaction, as far as this thin cell and short search let it go", "the search could add or remove atoms at the chemical potentials given, as if from a reservoir, and the interface energy includes what that gained; had the two crystals been their only source, with pure elements left over or the alloy's proportions shifted, the same cells would give 0.71 J/m², or less if those elements reacted in turn", "along (001) this ordered alloy is a stack of pure planes, and the search tried only three of each face's four endings, so which parent compound's layer meets the contact, and a surplus of up to a plane, may come from that limit or from only a slight preference"]}, "run_times": ["structure search with the learned potential PET-MAD, 5 runs (151 to 224 atoms): 731 to 1,259 s each on 16 vCPUs (AMD EPYC, Intel Xeon).", "r²SCAN relaxation in our DFT code (151 atoms): 519 s on 16 vCPUs (AMD EPYC).", "r²SCAN single point in our DFT code (151 atoms): 2,988 s on 60 vCPUs (Intel Xeon).", "r²SCAN relaxation in our DFT code, 3 runs (195 to 198 atoms): 361 to 571 s each on 60 vCPUs (Intel Xeon).", "r²SCAN single point in our DFT code, 3 runs (195 to 198 atoms): 784 to 1,348 s each on 60 vCPUs (Intel Xeon)."]}